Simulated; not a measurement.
{"formula": "K2Cu2PaTe4", "space_group": "C2/m", "property": "magnetic ordering temperature, exchange couplings and magnons", "method": {"name": "r²SCAN+rVV10 fit to collinear orders' energies, with a classical Monte Carlo", "program": "The DFT code and UppASD 6.0.2", "known_error": "Our tests had too few crystals with such spins to give its error."}, "notes": ["The couplings are from the energies of collinear orders, with the relaxed crystal held. 14 runs were made, in cells of up to 36 atoms. The k-meshes have 18 to 48 points. The order's distortion, which is averaged out of the structure, is left out of these runs too. It lowers the calculated order, so the model can understate that order's stability and its ordering temperature.", "The Curie–Weiss temperature is much rougher than an ordering temperature, and can have the wrong sign where couplings compete.", "With the same couplings, quantum spins S would have mean-field and Curie–Weiss temperatures (S + 1)/S times as large as these classical ones.", "The remaining notes are on the crystal's structure and ground state.", "Few compounds of Pa have been made, so a missing competing phase is likelier than usual.", "A partly filled 5f shell has several states in r²SCAN, and a calculation can end in one that is up to 0.1 eV per atom above the lowest, with another gap and another ranking of the magnetic orders.", "With moments on an open 5f shell, the gap in r²SCAN+rVV10 was typically one to two thirds of HSE06's in our tests, both without spin–orbit coupling, which may narrow them.", "With spin–orbit coupling a gap in r²SCAN+rVV10 is usually too narrow, so it needn't be nearer the real one than the gap without.", "r²SCAN+rVV10 can choose the wrong magnetic order, or give one to a crystal that really has none."], "caution": "Some of these results are doubtful; see the notes after them.", "structure": {"cell": {"a": 15.817, "b": 4.349, "c": 8.34, "beta": 109.79}, "sites": [["K", "4i", 0.1363, 0, 0.5616], ["Cu", "4i", 0.318, 0, 0.0071], ["Pa", "2a", 0, 0, 0], ["Te", "4i", 0.204, 0, 0.1845], ["Te", "4i", 0.4779, 0, 0.2455]], "relaxed_in": "r²SCAN+rVV10", "starting_structure": "a calculated one from the Alexandria database"}, "values": {"neel_temperature_K": null}, "ground_state": {"method": "r²SCAN+rVV10", "program": "dft", "energy_above_hull_meV_per_atom": 3, "magnetic_order": "antiferromagnetic"}, "notes_on_the_results": {"notes": ["The fit is too poor for any of the figures below to be given as a value. Such a misfit comes from couplings of more than two spins, from orbitals that are filled differently in different orders, or from longer couplings than could be fitted.", "They are fitted to E = −Σ J e·e over pairs of unit vectors, so a positive J favours parallel spins. There are 4 couplings, out to 8.7 Å, which take in those of longer bonds. Of the couplings, 3 are too small to tell from none, and taken as none. The fit misses the energies by 6.1 meV per spin, where those energies span 32 meV per spin. The spins are Pa 1.0 μB, by the orders' net moments. Spin–orbit coupling is left out, and the functional describes the f moments of Pa badly, so what follows may be far from the truth.", "The chief couplings in meV, each with the first atom's number of such neighbours: Pa–Pa −8.4 (2 at 8.70 Å).", "All of one atom's couplings add up to: Pa −16.9 meV.", "Cooled in UppASD, the model ends in a spiral or canted state, 17 meV per spin below this order. In that state the Pa–Pa pairs at 8.70 Å that are parallel in this order have a mean cosine of −1.00.", "In a classical Monte Carlo (UppASD) it is disordered even at a twenty-fifth of the 65 K of mean field, so no ordering temperature or magnons are given. Its couplings of over a twentieth of the strongest join the spins only into chains. The Curie–Weiss temperature is −65 K for these classical spins.", "The remaining notes are on the crystal's structure and ground state.", "The ground state's moments on protactinium are the spins alone, without the orbital moments that spin–orbit coupling brings. The real moments on protactinium, and their order, may be quite different, or they may vanish.", "In its magnetic order, a distortion shifts atoms by up to 0.02 Å, which is averaged out in the structure that is given.", "The ground state's band edges weren't searched for again with spin–orbit coupling, so its gap with that may be too wide."]}, "run_times": {"this_property": ["r²SCAN+rVV10 single point, 14 runs (spin-polarised): from 29 s (18 atoms, 48 k-points) to 2.4 min (36 atoms, 18 k-points) on 16 vCPUs (Intel Xeon), summing to 15 min.", "UppASD, classical Heisenberg Monte Carlo temperature scan with the model's ground state (2 spins and 2 couplings per cell, supercells of some thousands of spins): 18 s on 16 vCPUs (AMD EPYC).", "Together these used 4.0 vCPU-hours."]}}